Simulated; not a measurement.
{"formula": "Cs2Pd2Au", "space_group": "R-3m", "property": "relaxed structure and formation energy", "method": {"name": "r²SCAN+rVV10", "program": "dft", "known_error": "On layered crystals in our tests, it missed measured formation enthalpies by 0.08 eV per atom and volumes by 1.9% on average. Its competing phases and elements may have used any of our builds. Put on one zero, their energies agreed within 0.13 meV per atom in nine of ten, but about one magnetic run in fifty ended in another state."}, "notes": ["A learned potential took the relaxation's first steps, and DFT finished it. No distortion of lower symmetry was looked for, except any that an order of spins or orbitals brings, so the crystal may be unstable against one.", "The values with spin–orbit coupling rest on a further run, with no atom moved and the spins started along c. All the others leave it out.", "The hull is built from a list of measured and predicted phases of these elements, in the same method. Most of those were relaxed by a learned potential and then loosely by DFT, which in a few left the potential's cell as it was.", "In our tests the cohesive energies of 22 transition metals missed by 0.4 eV per atom on average, and a compound carries its elements' errors in proportion.", "The states at the Fermi level are averaged over about 0.1 eV.", "The formation energy is relative to bcc Cs, fcc Pd (ferromagnetic in r²SCAN+rVV10, unlike the real metal; the moments lower that metal by about 10 meV per Pd atom) and fcc Au.", "Our list of phases has no other structure of this formula, so none was compared."], "caution": "Some of these results are doubtful; see the notes after them.", "values": {"formation_energy_eV_per_atom": -0.137, "energy_above_hull_meV_per_atom": 1, "cohesive_energy_eV_per_atom": 2.99, "band_gap_eV": 0.0, "states_at_fermi_level_per_eV_per_atom": 0.52, "unenhanced_sommerfeld_coefficient_mJ_per_K2_per_mol_of_atoms": 1.23, "density_g_per_cm3": 5.62, "volume_Å3_per_atom": 39.96, "magnetic_order": "ferromagnetic", "kind_of_order_is_decided_in_this_method": false, "net_moment_μB_per_formula_unit": 0.26, "formation_energy_with_spin_orbit_eV_per_atom": -0.138, "band_gap_with_spin_orbit_eV": 0.0, "states_at_fermi_level_with_spin_orbit_per_eV_per_atom": 0.53, "dimensions_of_bonding": 2, "is_polar": false, "nearest_neighbours_Å": {"Pd–Au": 2.7, "Cs–Pd": 3.05}, "neighbours": {"Cs": "4 Pd (1 at 3.05 and 3 at 3.70 Å) and 3 Au at 3.88 Å", "Pd": "3 Au at 2.70 Å, 3 Pd at 2.73 Å and 4 Cs (1 at 3.05 and 3 at 3.70 Å)", "Au": "6 Pd at 2.70 Å and 6 Cs at 3.88 Å [distorted icosahedron]"}, "lowest_mixture_of_other_formulas": [{"formula": "Cs5Au4", "space_group": "Pnma", "share_of_atoms": 0.45, "formation_energy_eV_per_atom": -0.295, "structure_is_by_analogy": true}, {"formula": "Cs2Pd3", "space_group": "C2/m", "share_of_atoms": 0.375, "formation_energy_eV_per_atom": -0.013, "structure_is_from": "Alexandria"}, {"formula": "Pd", "share_of_atoms": 0.175}], "energy_above_that_mixture_meV_per_atom": 1}, "structure": {"cell": {"a": 4.651, "c": 32}, "sites": [["Cs", "6c", 0, 0, 0.4209], ["Pd", "6c", 0, 0, 0.3255], ["Au", "3a", 0, 0, 0]], "relaxed_in": "r²SCAN+rVV10", "before_relaxation": {"source": "a calculated one from the Alexandria database", "space_group": "R-3m", "cell": {"a": 4.735, "c": 32.367}, "sites": [["Cs", "6c", 0, 0, 0.4209], ["Pd", "6c", 0, 0, 0.3251], ["Au", "3a", 0, 0, 0]]}}, "notes_on_the_results": {"notes": ["The strongest bonds, judged by their lengths, form layers, and the shortest contact between those is Cs–Cs at 5.07 Å.", "The relaxed crystal is itself among the listed phases, one from Alexandria.", "The magnetic order is undecided, since the lowest states are too close to rank with confidence. DFT often gives a metal weak moments that the real one lacks, so this one's may not be real."]}, "run_times": {"relaxation_and_ground_state": ["The learned potential PET-MAD, first guess at the structure, which DFT may not use (5 atoms): 10 s on 4 vCPUs (AMD EPYC).", "r²SCAN+rVV10 single point, 8 runs: from 6 s (5 atoms, 50 k-points, spin-polarised) to 2.2 min (10 atoms, 100 k-points, spin-polarised, light settings) on 4 vCPUs, summing to 4.3 min.", "r²SCAN+rVV10 single point (10 atoms, 100 k-points, spin-polarised, light settings): 8 s on 16 vCPUs (AMD EPYC).", "r²SCAN+rVV10 relaxation, 3 runs (5 atoms): from 12 s (242 k-points, 6 steps) to 26 s (512 k-points, spin-polarised, 5 steps) on 16 vCPUs, summing to 55 s.", "r²SCAN+rVV10 relaxation (5 atoms, 512 k-points, spin-polarised, 5 steps): 4 s on one H100 GPU.", "r²SCAN+rVV10 single point with band energies (5 atoms, 512 k-points, bands at 126 k-points, spin-polarised): 44 s on 4 vCPUs (Intel Xeon Platinum 8488C).", "r²SCAN+rVV10 single point with density of states (5 atoms, 100 k-points, 800-point k-mesh for the density of states, spin-polarised): 21 s on 4 vCPUs (Intel Xeon 6975P-C).", "r²SCAN+rVV10+SOC single point with density of states (5 atoms, 100 k-points, 800-point k-mesh for the density of states): 5.5 min on 4 vCPUs (AMD EPYC 9R45).", "Together these used 61 vCPU-minutes and 4 s of an H100."]}}